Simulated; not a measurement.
{"step": "cyclo[CH2CH2CHCHCH]* → CpH* + H*", "abbreviations": {"CpH": "cyclopentadiene, C5H6"}, "face": "Co(0001)", "about": "Part of a network of reactions for the thermal atomic layer deposition of Co on itself. The slab was cut from the crystal at rev-vdW-DF2's lattice (a = 2.478, c = 4.003 Å), and is 6.0 Å thick, with its lowest 50% of atoms held. It's a magnet in rev-vdW-DF2, with up to 1.7 μB on an atom, and the learned potentials that proposed its structures take no spin. In rev-vdW-DF2's tests of this slab with Cl, CO and an adatom, a finer k-mesh than the energies' moved an energy of adsorption by up to 0.02 eV (1.2%), a wider cell (where the site was the same) by 0.01 eV (0.7%), and more held layers by 0.02 eV (0.9%), where the percentages are of those energies' mean size. r²SCAN+rVV10 makes the clean slab a stronger magnet than rev-vdW-DF2 does (1.80 μB an atom against 1.67), and can stand apart on it: counted from CH₄ and H₂, it puts a C atom 0.67 eV higher, against at most 0.13 on the pure metals without spin.", "method": "Plane-wave PAW DFT in our DFT code. rev-vdW-DF2 made the structures and vibrations, from starts that learned potentials proposed, and r²SCAN+rVV10, optB88-vdW and RPBE are single points on those structures. optB88-vdW is close kin to rev-vdW-DF2, so their agreement shows little, and RPBE has no dispersion, so it binds large fragments too weakly. A star marks what is adsorbed. Each fragment is alone in its cell on a clean face, where a film that grows is crowded and rough. Energies are electronic, with no zero-point energy unless they say so. The slab is Co64, with its lowest 32 atoms held, in a cell of 0.85 nm² by 22.5 Å, with a dipole correction. Its k-mesh is 2×2 shifted for structures and 3×3 shifted for energies, which are extrapolated from a Gaussian smearing of 0.2 eV. Each energy had a search for lower electronic states. rev-vdW-DF2's also tested for a magnet, and the other methods have spin only where it found one. Wavenumbers are with the slab held still, so by the reduced mass the stretch of a bond to one of its atoms is too low, by up to about half where that atom is much the lighter. Reactants and products are each at their lowest found, and apart, from runs that aren't among those timed here. Atoms count as bonded within 1.22 times the sum of their covalent radii plus 0.1 Å, and hollows of different stacking aren't told apart.", "search": "The learned potential PET-MAD began 18 scans and 40 guesses with the bonds half made, and refined the lowest, which it also tried at 24 other places. Another learned potential climbed from 32 copies of the lowest tops. DFT tried 3 of the lowest paths, and a lower one may exist. Moves between sites and conformers are taken to be faster than the step. One calculator jumped between all these structures, which is the likely cause of any warning on its trajectory's energy.", "known_errors": ["Against 15 barriers of small molecules on Ru, Rh, Ir and NiAl, derived from measurements (three are those of functionals that match molecular beams, one of them RPBE), the mean absolute error was 0.41 eV (46% of the mean size) in rev-vdW-DF2, 0.50 (55%) in r²SCAN+rVV10, 0.35 (39%) in optB88-vdW and 0.16 (18%) in RPBE. On average rev-vdW-DF2 put the 7 from the gas 0.56 eV (77%) too low, the 5 splittings on the surface 0.29 eV (31%) too low and the 3 recombinations 0.28 eV (22%) too high. In rev-vdW-DF2, 29 differences between them of over 0.2 eV (0.87 on average) were 58% off, and 86% had the right sign. So rev-vdW-DF2 missed our pass mark (0.2 eV and 25%, with differences under 50% off and 85% right in sign). RPBE met it. Trends between faces are barely tested. No measured case had a halogen, a precursor or a large ligand, or was on Mo or a silicide.", "A random 162 steps were searched again on PET-MAD alone, about three times as hard and from another seed. In rev-vdW-DF2 its top was over 0.1 eV lower (about 14% of a typical barrier) in 24, and that much higher in 11. Only 10 of the lower ones were converged saddles that lead to the products, and those were at most 0.5 eV lower.", "As a test of the program alone, VASP made r²SCAN+rVV10 single points on the same structures for 1099 steps of smaller fragments without spin. Its barriers differed from our DFT code's by a mean 0.004 eV (0.6% of their mean size), and by at most 0.03."], "outcome": "The top is a saddle that was converged on DFT's forces, with a negative curvature along its mode. DFT relaxations from its two sides gave the structures before and after it. Those could stop at 0.05 eV/Å, so either may be a shelf and no true minimum.", "top_above_the_reactants_eV": {"rev-vdW-DF2": 0.27, "r²SCAN+rVV10": 0.21, "optB88-vdW": 0.36, "RPBE": 0.41, "range": "0.20 eV, 64% of their mean size (0.15 eV without RPBE)"}, "reaction_energy_eV": {"rev-vdW-DF2": -0.37, "r²SCAN+rVV10": -0.43, "optB88-vdW": -0.28, "RPBE": -0.18, "range": "0.25 eV, 79% of their mean size (0.15 eV without RPBE)", "signs": "agree"}, "rates": {"about": "By transition-state theory, at kT/h over the highest in free energy of the top and the two sides, with no tunnelling, diffusion or count of equivalent paths. Where two fragments meet, a constant is per site, and is to be multiplied by both coverages. The adsorbate's atoms vibrate harmonically on a rigid slab, with imaginary modes and those under 50 cm⁻¹ raised to that, which understates the entropy of what is loosely bound.", "°C": [200, 300, 400], "forward": {"rev-vdW-DF2_zero_point_change_to_the_top_eV": -0.13, "rev-vdW-DF2_prefactor_over_the_top_at_300_°C_per_s": "6.3e+12", "log10_rate_constant_per_s": {"rev-vdW-DF2": [11.3, 11.6, 11.8], "r²SCAN+rVV10": [11.9, 12.1, 12.3], "optB88-vdW": [10.2, 10.7, 11.1], "RPBE": [9.8, 10.3, 10.8], "range": [2.1, 1.8, 1.5], "range_without_RPBE": [1.7, 1.4, 1.2]}}, "backward": {"rev-vdW-DF2_zero_point_change_to_the_top_eV": -0.01, "rev-vdW-DF2_prefactor_over_the_top_at_300_°C_per_s": "8.2e+12", "log10_rate_constant_per_s": {"rev-vdW-DF2": [6.2, 7.4, 8.3], "r²SCAN+rVV10": [6.2, 7.4, 8.3], "optB88-vdW": [6.1, 7.3, 8.2], "RPBE": [6.7, 7.9, 8.6], "range": [0.6, 0.6, 0.4], "range_without_RPBE": [0.1, 0.1, 0.1]}}}, "in_rev-vdW-DF2": {"apart": {"cyclo[CH2CH2CHCHCH]*": "C to 3 Co; C to 1 Co (×2)", "CpH*": "C to 1 Co (×4)", "H*": "H to 3 Co"}, "along_the_path": {"before": {"eV_against_the_top_on_the_structures_mesh": -0.25, "parting_C5–H6_Å": 1.13, "bonded": "C to 3 Co; C to 1 Co (×2)"}, "top": {"eV_against_the_top_on_the_structures_mesh": 0.0, "parting_C5–H6_Å": 1.47, "bonded": "C to 2 Co (×2); C to 1 Co (×2); H to 1 Co"}, "after": {"eV_against_the_top_on_the_structures_mesh": -0.23, "parting_C5–H6_Å": 2.19, "bonded": "C to 2 Co (×2); C to 1 Co (×2); H to 3 Co"}}, "at_the_top": {"bonds_to_the_slab_Å": {"C1–Co(s)": [2.12, 2.33], "C3–Co(s)": [2.16, 2.24], "C5–Co(s)": [2.11], "H6–Co(s)": [1.59], "C11–Co(s)": [2.02]}, "own_bonds_Å": {"C1–C3": 1.49, "C3–C5": 1.47, "C5–C8": 1.53, "C1–C11": 1.45, "C8–C11": 1.52}, "bader_charge_e": -0.49, "bader_charges_e": {"C1": -0.2, "C3": -0.2, "C5": -0.1, "C8": 0.04, "C11": -0.13}, "work_function_eV": {"clean": 5.21, "with_it": 4.04}, "d_band_centre_of_the_bonded_atoms_when_clean_eV": -1.39, "moment_of_the_cell_μB": {"clean": 106.89, "with_it": 105.18}, "largest_move_of_a_slab_atom_Å": 0.21, "wavenumbers_cm-1": "684i 84 105 112 205 287 338 432 538 567 701 714 787 833 880 899 917 923 955 1024 1035 1071 1127 1193 1226 1228 1286 1312 1418 1608 2871 2903 2981 3024 3040 3051", "structure_Å": "C1 0.00 0.00 1.88; H2 1.05 -0.10 2.20; C3 -0.71 1.31 1.92; H4 -0.22 2.20 2.32; C5 -2.11 1.05 2.28; H6 -3.17 1.09 1.26; H7 -2.60 1.80 2.91; C8 -2.21 -0.41 2.73; H9 -2.14 -0.46 3.83; H10 -3.17 -0.90 2.45; C11 -0.97 -1.05 2.12; H12 -0.63 -2.01 2.53; Co(s) -0.75 -0.90 0.11; Co(s) 0.45 1.30 0.01; Co(s) -2.01 1.37 0.20"}}, "run_times": ["a search for a fragment's poses with the learned potential PET-MAD (76 atoms): 670 s on 16 vCPUs (Intel Xeon).", "a search for a step's saddles with the learned potential PET-MAD (76 atoms): 854 s on 16 vCPUs (AMD EPYC).", "rev-vdW-DF2 search for a saddle and its ends in our DFT code, with the learned potential PET-MAD choosing the steps (76 atoms): 1,335 s on 16 vCPUs (AMD EPYC).", "rev-vdW-DF2 relaxation of a slab in our DFT code (64 atoms): 82 s on 16 vCPUs (Intel Xeon).", "rev-vdW-DF2 single point on a slab in our DFT code, with a search for lower electronic states, 3 runs (64 to 76 atoms): 138 to 399 s each on 16 vCPUs (Intel Xeon).", "r²SCAN+rVV10 single point on a slab in our DFT code, with a search for lower electronic states, 2 runs (64 to 76 atoms): 241 to 1,564 s each on 16 vCPUs (AMD EPYC, Intel Xeon).", "optB88-vdW single point on a slab in our DFT code, with a search for lower electronic states, 2 runs (64 to 76 atoms): 214 to 277 s each on 16 vCPUs (AMD EPYC, Intel Xeon).", "RPBE single point on a slab in our DFT code, with a search for lower electronic states, 2 runs (64 to 76 atoms): 124 to 136 s each on 16 vCPUs (AMD EPYC).", "searches for saddles and their ends with a learned potential, and not DFT (76 atoms): 18 s on one shared H100.", "rev-vdW-DF2 force constants of an adsorbate by finite differences in our DFT code, 2 runs (76 atoms): 1,266 to 1,323 s each on 16 vCPUs (Intel Xeon)."]}